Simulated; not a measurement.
{"fragment": "BNB", "formula": "B2N", "face": "Mo(110)", "about": "Part of a survey of atoms and small clusters of C, B, Si and P, some with N or O, which a precursor or co-reactant might leave in the thermal atomic layer deposition of Mo on itself. The slab was cut from the crystal at rev-vdW-DF2's lattice (a = 3.149 Å), and is 6.7 Å thick, with its lowest 50% of atoms held. In rev-vdW-DF2's tests of this slab with Cl, CO and an adatom, a finer k-mesh than the energies' moved an energy of adsorption by up to 0.03 eV (1.5%), a wider cell (where the site was the same) by 0.02 eV (0.8%), and more held layers by 0.02 eV (0.9%), where the percentages are of those energies' mean size. ", "method": "Plane-wave PAW DFT. rev-vdW-DF2 made the structures and vibrations, from starts that learned potentials proposed, and r²SCAN+rVV10, optB88-vdW and RPBE are single points on those structures. optB88-vdW is close kin to rev-vdW-DF2, so their agreement shows little, and RPBE has no dispersion, so it binds large fragments too weakly. A star marks what is adsorbed. Each fragment is alone in its cell on a clean face, where a film that grows is crowded and rough. Energies are electronic, with no zero-point energy unless they say so. The slab is Mo64, with its lowest 32 atoms held, in a cell of 1.12 nm² by 22.5 Å, with a dipole correction. Its k-mesh is 2×2 shifted for structures and 3×3 for energies, which are extrapolated from a Gaussian smearing of 0.2 eV. Each energy had a search for lower electronic states. rev-vdW-DF2's also tested for a magnet, and the other methods have spin only where it found one. Free molecules and solids were relaxed in rev-vdW-DF2 too, in cells and meshes of their own, and each method has one cutoff for them and the slab. Atoms count as bonded within 1.22 times the sum of their covalent radii plus 0.1 Å, and hollows of different stacking aren't told apart. Wavenumbers are with the slab held still, so by the reduced mass the stretch of a bond to one of its atoms is too low, by up to about half where that atom is much the lighter.", "search": "The learned potential PET-MAD relaxed 112 starts, which were made by docking it at random sites. It then tried 64 changes to the lowest. Another learned potential relaxed 144 more starts. DFT relaxed 2 of the proposed structures.", "known_errors": ["Against 9 binding energies of H, O and small molecules on Ru, Rh and Ir, derived from measurements, the mean absolute error was 0.33 eV (29% of the mean size) in rev-vdW-DF2, 0.49 (43%) in r²SCAN+rVV10, 0.33 (29%) in optB88-vdW and 0.29 (25%) in RPBE. In rev-vdW-DF2, all of them were too strong. RPBE's error is mostly that of NH₃ and two alkanes, which it binds too weakly or not at all. In rev-vdW-DF2, 7 differences between them of over 0.2 eV (0.61 on average) were 25% off, and 100% had the right sign. So rev-vdW-DF2 missed our pass mark (0.2 eV and 25%, with differences under 50% off and 85% right in sign). Trends between faces are barely tested. No measured case had a halogen, a precursor or a large ligand, or was on Mo or a compound.", "No measured case had B, Si, P, a bare cluster or a C–C scission, and the error in an energy of formation grows with each atom.", "A random 75 early fragments were searched again, about three times as hard and from another seed. In rev-vdW-DF2 that found a state over 0.1 eV lower (3% of a mean formation energy) in 6 of them, by at most 0.8 eV. The larger ones among them had had about 50 to 65 starts on PET-MAD, where later ones have 112."], "first_starts_that_became_something_else_on_PET-MAD": {"BBN*": 1}, "formation_energy_eV": {"reaction": "2 BH3(g) + NH3(g) → BNB* + 4.5 H2(g)", "rev-vdW-DF2": -3.46, "r²SCAN+rVV10": -3.54, "optB88-vdW": -3.27, "RPBE": -2.61, "range": "0.93 eV, 29% of their mean size (0.27 eV without RPBE)", "signs": "agree"}, "in_rev-vdW-DF2": {"bonded": "B to 3 Mo (×2); N to 2 Mo", "bonds_to_the_slab_Å": {"B1–Mo(s)": [2.12, 2.35, 2.48], "N2–Mo(s)": [2.31, 2.31], "B3–Mo(s)": [2.12, 2.35, 2.48]}, "own_bonds_Å": {"B1–N2": 1.38, "N2–B3": 1.38}, "bader_charge_e": -1.2, "bader_charges_e": {"B1": 0.44, "N2": -2.08, "B3": 0.44}, "work_function_eV": {"clean": 4.84, "with_it": 4.97}, "d_band_centre_of_the_bonded_atoms_when_clean_eV": -0.21, "largest_move_of_a_slab_atom_Å": 0.11, "wavenumbers_cm-1": "174 244 340 359 392 475 485 1097 1384", "poses_and_their_eV_above_it_on_the_structures_mesh": [["B to 3 Mo (×2); N to 2 Mo", 0.0], ["B to 4 Mo (×2); N to 1 Mo", 0.53]], "structure_Å": "B1 0.00 0.00 1.52; N2 1.28 0.34 1.90; B3 2.57 0.68 1.52; Mo(s) -1.07 -1.01 -0.01; Mo(s) 0.81 1.67 0.07; Mo(s) 1.76 -0.99 0.08; Mo(s) 3.64 1.69 -0.01"}, "run_times": ["a search for a fragment's poses with the learned potential PET-MAD (67 atoms): 175 s on 16 vCPUs (AMD EPYC).", "relaxations with a learned potential, and not DFT (67 atoms): 10 s on one shared H100.", "rev-vdW-DF2 relaxation of a slab, 3 runs (64 to 67 atoms): 29 to 115 s each on 16 vCPUs (AMD EPYC, Intel Xeon).", "rev-vdW-DF2 single point on a slab, with a search for lower electronic states, 3 runs (64 to 67 atoms): 19 to 556 s each on 16 vCPUs (AMD EPYC).", "r²SCAN+rVV10 single point on a slab, with a search for lower electronic states, 2 runs (64 to 67 atoms): 123 to 156 s each on 16 vCPUs (AMD EPYC).", "optB88-vdW single point on a slab, with a search for lower electronic states, 2 runs (64 to 67 atoms): 37 to 73 s each on 16 vCPUs (AMD EPYC).", "RPBE single point on a slab, with a search for lower electronic states, 2 runs (64 to 67 atoms): 32 to 76 s each on 16 vCPUs (AMD EPYC, Intel Xeon).", "rev-vdW-DF2 force constants of an adsorbate by finite differences in the DFT code (67 atoms): 401 s on 16 vCPUs (Intel Xeon)."]}